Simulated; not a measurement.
{"step": "MoO(OH)Br2* → MoO2Br2* + H*", "face": "Mo₅Si₃(110)", "about": "Part of a network of reactions for the thermal atomic layer deposition of Mo5Si3 on itself. The slab was cut from the crystal at rev-vdW-DF2's lattice (a = 9.661, c = 4.905 Å), and is 6.8 Å thick, with its lowest 39% of atoms held and Si outermost. In rev-vdW-DF2 it had the lowest surface energy of 18 endings of 3 low-index faces that aren't polar, each in its smallest cell, at chemical potentials midway between those of the film's equilibria with its two neighbouring solids. In rev-vdW-DF2's tests of this slab with Cl, CO and an adatom, a finer k-mesh than the energies' moved an energy of adsorption by up to 0.01 eV (0.7%), a wider cell (where the site was the same) by 0.010 eV (0.5%), and more held layers by 0.11 eV (5.8%), where the percentages are of those energies' mean size.", "method": "Plane-wave PAW DFT in our DFT code. rev-vdW-DF2 made the structures and vibrations, from starts that learned potentials proposed, and r²SCAN+rVV10, optB88-vdW and RPBE are single points on those structures. optB88-vdW is close kin to rev-vdW-DF2, so their agreement shows little, and RPBE has no dispersion, so it binds large fragments too weakly. A star marks what is adsorbed. Each fragment is alone in its cell on a clean face, where a film that grows is crowded and rough. Energies are electronic, with no zero-point energy unless they say so. The slab is Mo30Si24, with its lowest 21 atoms held, in a cell of 1.01 nm² by 22.5 Å, with a dipole correction. Its k-mesh is 2×2 shifted for structures and 3×3 for energies, which are extrapolated from a Gaussian smearing of 0.2 eV. Each energy had a search for lower electronic states. rev-vdW-DF2's also tested for a magnet, and the other methods have spin only where it found one. Wavenumbers are with the slab held still, so by the reduced mass the stretch of a bond to one of its atoms is too low, by up to about half where that atom is much the lighter. Reactants and products are each at their lowest found, and apart, from runs that aren't among those timed here. For a metal complex that any cycle doses, a whole silane, H2, O2, O3 and N2O, that is only among the forms in which it lands from the gas. Atoms count as bonded within 1.22 times the sum of their covalent radii plus 0.1 Å, and hollows of different stacking aren't told apart.", "search": "The learned potential PET-MAD began 18 scans and 40 guesses with the bonds half made, and refined the lowest, which it also tried at 24 other places. Another learned potential climbed from 32 copies of the lowest tops. DFT tried 2 of the lowest paths, and a lower one may exist. Moves between sites and conformers are taken to be faster than the step. One calculator jumped between all these structures, which is the likely cause of any warning on its trajectory's energy.", "known_errors": ["Against 15 barriers of small molecules on Ru, Rh, Ir and NiAl, derived from measurements (three are those of functionals that match molecular beams, one of them RPBE), the mean absolute error was 0.41 eV (46% of the mean size) in rev-vdW-DF2, 0.50 (55%) in r²SCAN+rVV10, 0.35 (39%) in optB88-vdW and 0.16 (18%) in RPBE. On average rev-vdW-DF2 put the 7 from the gas 0.56 eV (77%) too low, the 5 splittings on the surface 0.29 eV (31%) too low and the 3 recombinations 0.28 eV (22%) too high. In rev-vdW-DF2, 29 differences between them of over 0.2 eV (0.87 on average) were 58% off, and 86% had the right sign. So rev-vdW-DF2 missed our pass mark (0.2 eV and 25%, with differences under 50% off and 85% right in sign). RPBE met it. Trends between faces are barely tested. No measured case had a halogen, a precursor or a large ligand, or was on Mo or a silicide.", "In all 26 whole reactions that were checked against tabulated enthalpies (of metal halides, carbonyls and RuO₄), all four methods put the way from the gaseous precursor to the film too far uphill, by a mean 1.6 to 1.9 eV a molecule (47% to 57% of the mean size). Their spread doesn't show this error, and how it's shared among the steps is unknown.", "A random 162 steps were searched again on PET-MAD alone, about three times as hard and from another seed. In rev-vdW-DF2 its top was over 0.1 eV lower (about 14% of a typical barrier) in 24, and that much higher in 11. Only 10 of the lower ones were converged saddles that lead to the products, and those were at most 0.5 eV lower.", "As a test of the program alone, VASP made r²SCAN+rVV10 single points on the same structures for 1099 steps of smaller fragments without spin. Its barriers differed from our DFT code's by a mean 0.004 eV (0.6% of their mean size), and by at most 0.03."], "outcome": "The top is a saddle that was converged on DFT's forces, with a negative curvature along its mode. DFT relaxations from its two sides gave the structures before and after it. Those could stop at 0.05 eV/Å, so either may be a shelf and no true minimum.", "top_above_the_reactants_eV": {"rev-vdW-DF2": 1.32, "r²SCAN+rVV10": 1.43, "optB88-vdW": 1.36, "RPBE": 1.35, "range": "0.11 eV, 8% of their mean size (0.11 eV without RPBE)"}, "reaction_energy_eV": {"rev-vdW-DF2": 0.09, "r²SCAN+rVV10": 0.1, "optB88-vdW": 0.12, "RPBE": 0.35, "range": "0.26 eV, 158% of their mean size (0.03 eV without RPBE)", "signs": "agree"}, "rates": {"about": "By transition-state theory, at kT/h over the highest in free energy of the top and the two sides, with no tunnelling, diffusion or count of equivalent paths. Where two fragments meet, a constant is per site, and is to be multiplied by both coverages. The adsorbate's atoms vibrate harmonically on a rigid slab, with imaginary modes and those under 50 cm⁻¹ raised to that, which understates the entropy of what is loosely bound.", "°C": [200, 300, 400], "forward": {"rev-vdW-DF2_zero_point_change_to_the_top_eV": -0.17, "rev-vdW-DF2_prefactor_over_the_top_at_300_°C_per_s": "5.9e+12", "log10_rate_constant_per_s": {"rev-vdW-DF2": [0.5, 2.7, 4.2], "r²SCAN+rVV10": [-0.7, 1.7, 3.4], "optB88-vdW": [0.1, 2.3, 3.9], "RPBE": [0.2, 2.4, 4.0], "range": [1.2, 1.0, 0.8], "range_without_RPBE": [1.2, 1.0, 0.8]}}, "backward": {"rev-vdW-DF2_zero_point_change_to_the_top_eV": -0.08, "rev-vdW-DF2_prefactor_over_the_top_at_300_°C_per_s": "3.2e+13", "log10_rate_constant_per_s": {"rev-vdW-DF2": [1.1, 3.4, 4.9], "r²SCAN+rVV10": [0.1, 2.5, 4.2], "optB88-vdW": [1.1, 3.3, 4.9], "RPBE": [3.6, 5.4, 6.7], "range": [3.5, 2.9, 2.5], "range_without_RPBE": [1.0, 0.9, 0.7]}}}, "in_rev-vdW-DF2": {"apart": {"MoO(OH)Br2*": "Mo to 3 Mo and 3 Si; Br to 2 Mo; O to 1 Si; O to 2 Mo", "MoO2Br2*": "Mo to 3 Mo and 3 Si; Br to 2 Mo (×2); O to 1 Si (×2)", "H*": "H to 2 Mo"}, "along_the_path": {"before": {"eV_against_the_top_on_the_structures_mesh": -1.32, "parting_O4–H5_Å": 0.98, "bonded": "Mo to 3 Mo and 3 Si; Br to 2 Mo; O to 1 Si; O to 2 Mo"}, "top": {"eV_against_the_top_on_the_structures_mesh": 0.0, "parting_O4–H5_Å": 1.44, "bonded": "Mo to 3 Mo and 3 Si; Br to 2 Mo; O to 1 Si; H to 1 Si; O to 2 Mo"}, "after": {"eV_against_the_top_on_the_structures_mesh": -0.67, "parting_O4–H5_Å": 2.4, "bonded": "Mo to 3 Mo and 3 Si; Br to 2 Mo; O to 1 Si; H to 1 Si; O to 2 Mo"}}, "at_the_top": {"bonds_to_the_slab_Å": {"Mo1–Si(s)": [2.46, 2.53, 2.65], "Mo1–Mo(s)": [2.95, 3.02, 3.21], "Br2–Mo(s)": [2.64, 2.7], "O4–Si(s)": [1.68], "H5–Si(s)": [1.77], "O6–Mo(s)": [1.99, 2.03]}, "own_bonds_Å": {"Mo1–Br2": 2.82, "Mo1–Br3": 2.48, "Mo1–O4": 2.19, "Mo1–H5": 1.95, "Mo1–O6": 2.2}, "bader_charge_e": -2.14, "bader_charges_e": {"Mo1": 1.01, "Br2": -0.41, "Br3": -0.42, "O4": -1.28, "H5": 0.01, "O6": -1.05}, "work_function_eV": {"clean": 4.92, "with_it": 5.6}, "d_band_centre_of_the_bonded_atoms_when_clean_eV": -0.34, "largest_move_of_a_slab_atom_Å": 0.28, "wavenumbers_cm-1": "1260i 39 64 81 105 118 149 164 187 239 265 285 361 421 503 656 862 1180", "structure_Å": "Mo1 0.00 0.00 0.86; Br2 -0.79 2.66 1.37; Br3 0.83 -0.33 3.17; O4 -2.00 -0.38 1.67; H5 -1.07 -1.47 1.54; O6 2.15 -0.14 0.42; Mo(s) -0.79 -0.65 -1.98; Si(s) 0.73 1.29 -1.10; Mo(s) -1.89 1.90 -0.90; Mo(s) 1.77 -1.57 -0.91; Si(s) -2.46 -0.56 0.06; Si(s) -0.62 -2.32 0.06; Mo(s) -0.03 3.85 -0.94; Mo(s) 3.57 0.49 -0.89"}}, "run_times": ["a search for a fragment's poses with the learned potential PET-MAD (60 atoms): 916 s on 16 vCPUs (Intel Xeon).", "a search for a step's saddles with the learned potential PET-MAD (60 atoms): 642 s on 16 vCPUs (Intel Xeon).", "rev-vdW-DF2 search for a saddle and its ends in our DFT code, with the learned potential PET-MAD choosing the steps, 2 runs (60 atoms): 292 to 560 s each on 16 vCPUs (AMD EPYC).", "rev-vdW-DF2 relaxation of a slab in our DFT code (54 atoms): 20 s on 16 vCPUs (AMD EPYC).", "rev-vdW-DF2 single point on a slab in our DFT code, with a search for lower electronic states, 3 runs (54 to 60 atoms): 14 to 148 s each on 16 vCPUs (AMD EPYC, Intel Xeon).", "r²SCAN+rVV10 single point on a slab in our DFT code, with a search for lower electronic states, 2 runs (54 to 60 atoms): 105 to 182 s each on 16 vCPUs (Intel Xeon).", "optB88-vdW single point on a slab in our DFT code, with a search for lower electronic states, 2 runs (54 to 60 atoms): 19 to 55 s each on 16 vCPUs (AMD EPYC).", "RPBE single point on a slab in our DFT code, with a search for lower electronic states, 2 runs (54 to 60 atoms): 16 to 76 s each on 16 vCPUs (AMD EPYC, Intel Xeon).", "searches for saddles and their ends with a learned potential, and not DFT (60 atoms): 18 s on one shared H100.", "rev-vdW-DF2 force constants of an adsorbate by finite differences in our DFT code (60 atoms): 277 s on 16 vCPUs (AMD EPYC)."]}